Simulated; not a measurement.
{"fragment": "CH2CC", "formula": "C3H2", "face": "NiSi₂(111)", "about": "Part of a network of reactions for the thermal atomic layer deposition of NiSi2 on itself. The slab was cut from the crystal at rev-vdW-DF2's lattice (a = 5.437 Å), and is 10.9 Å thick, with its lowest 50% of atoms held and Si outermost. In rev-vdW-DF2 it had the lowest surface energy of 18 endings of 9 low-index faces that aren't polar, each in its smallest cell, at chemical potentials midway between those of the film's equilibria with its two neighbouring solids. In rev-vdW-DF2's tests of this slab with Cl, CO and an adatom, a finer k-mesh than the energies' moved an energy of adsorption by up to 0.02 eV (2.5%), a wider cell (where the site was the same) by 0.009 eV (1.1%), and more held layers by 0.01 eV (1.2%), where the percentages are of those energies' mean size.", "method": "Plane-wave PAW DFT. rev-vdW-DF2 made the structures and vibrations, from starts that learned potentials proposed, and r²SCAN+rVV10, optB88-vdW and RPBE are single points on those structures. optB88-vdW is close kin to rev-vdW-DF2, so their agreement shows little, and RPBE has no dispersion, so it binds large fragments too weakly. A star marks what is adsorbed. Each fragment is alone in its cell on a clean face, where a film that grows is crowded and rough. Energies are electronic, with no zero-point energy unless they say so. The slab is Ni36Si72, with its lowest 54 atoms held, in a cell of 1.15 nm² by 27.5 Å, with a dipole correction. Its k-mesh is 2×2 shifted for structures and 3×3 shifted for energies, which are extrapolated from a Gaussian smearing of 0.2 eV. Each energy had a search for lower electronic states. rev-vdW-DF2's also tested for a magnet, and the other methods have spin only where it found one. Free molecules and solids were relaxed in rev-vdW-DF2 too, in cells and meshes of their own, and each method has one cutoff for them and the slab. Atoms count as bonded within 1.22 times the sum of their covalent radii plus 0.1 Å, and hollows of different stacking aren't told apart. Wavenumbers are with the slab held still, so by the reduced mass the stretch of a bond to one of its atoms is too low, by up to about half where that atom is much the lighter.", "search": "The learned potential PET-MAD relaxed 112 starts, which were made by docking it at random sites. It then tried 64 changes to the lowest. Another learned potential relaxed 144 more starts. DFT relaxed 5 of the proposed structures.", "known_errors": ["Against 9 binding energies of H, O and small molecules on Ru, Rh and Ir, derived from measurements, the mean absolute error was 0.33 eV (29% of the mean size) in rev-vdW-DF2, 0.49 (43%) in r²SCAN+rVV10, 0.33 (29%) in optB88-vdW and 0.29 (25%) in RPBE. In rev-vdW-DF2, all of them were too strong. RPBE's error is mostly that of NH₃ and two alkanes, which it binds too weakly or not at all. In rev-vdW-DF2, 7 differences between them of over 0.2 eV (0.61 on average) were 25% off, and 100% had the right sign. So rev-vdW-DF2 missed our pass mark (0.2 eV and 25%, with differences under 50% off and 85% right in sign). Trends between faces are barely tested. No measured case had a halogen, a precursor or a large ligand, or was on Mo or a compound.", "A random 75 early fragments were searched again, about three times as hard and from another seed. In rev-vdW-DF2 that found a state over 0.1 eV lower (3% of a mean formation energy) in 6 of them, by at most 0.8 eV. The larger ones among them had had about 50 to 65 starts on PET-MAD, where later ones have 112."], "first_starts_that_became_something_else_on_PET-MAD": {"cyclo[CCCH2]*": 1}, "formation_energy_eV": {"reaction": "3 CH4(g) → CH2CC* + 5 H2(g)", "rev-vdW-DF2": 4.63, "r²SCAN+rVV10": 4.99, "optB88-vdW": 4.5, "RPBE": 5.37, "range": "0.87 eV, 18% of their mean size (0.49 eV without RPBE)", "signs": "agree"}, "in_rev-vdW-DF2": {"bonded": "C to 1 Si (×2)", "bonds_to_the_slab_Å": {"C1–Si(s)": [1.83], "C3–Si(s)": [1.99]}, "own_bonds_Å": {"C1–C2": 1.24, "C2–C3": 1.43, "C3–H4": 1.1, "C3–H5": 1.1}, "bader_charge_e": -1.32, "bader_charges_e": {"C1": -0.6, "C2": -0.36, "C3": -0.48, "H4": 0.06, "H5": 0.06}, "work_function_eV": {"clean": 4.74, "with_it": 4.73}, "largest_move_of_a_slab_atom_Å": 0.15, "poses_and_their_eV_above_it_on_the_structures_mesh": [["C to 1 Si (×2)", 0.0], ["C to 1 Ni and 2 Si; C to 1 Si", 0.05], ["C to 1 Ni and 1 Si (×2); C to 1 Si", 0.35]], "structure_Å": "C1 0.00 0.00 1.69; C2 -0.63 -1.01 2.04; C3 -1.28 -2.28 2.02; H4 -0.68 -3.09 2.47; H5 -2.30 -2.29 2.44; Si(s) 0.43 0.69 0.06; Si(s) -1.44 -2.61 0.06"}, "run_times": ["a search for a fragment's poses with the learned potential PET-MAD (113 atoms): 607 s on 16 vCPUs (Intel Xeon).", "relaxations with a learned potential, and not DFT (113 atoms): 17 s on one shared H100.", "rev-vdW-DF2 relaxation of a slab, 6 runs (108 to 113 atoms): 33 to 228 s each on 16 vCPUs (AMD EPYC, Intel Xeon).", "rev-vdW-DF2 single point on a slab, with a search for lower electronic states, 4 runs (108 to 113 atoms): 26 to 498 s each on 16 vCPUs (AMD EPYC, Intel Xeon).", "r²SCAN+rVV10 single point on a slab, with a search for lower electronic states, 2 runs (108 to 113 atoms): 128 to 254 s each on 16 vCPUs (AMD EPYC, Intel Xeon).", "optB88-vdW single point on a slab, with a search for lower electronic states, 2 runs (108 to 113 atoms): 47 to 62 s each on 16 vCPUs (AMD EPYC).", "RPBE single point on a slab, with a search for lower electronic states, 2 runs (108 to 113 atoms): 43 to 45 s each on 16 vCPUs (AMD EPYC).", "rev-vdW-DF2 force constants of an adsorbate by finite differences in the DFT code (113 atoms): 682 s on 16 vCPUs (Intel Xeon)."]}